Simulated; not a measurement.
{"formula": "K3AcNp2Te6", "space_group": "C2/m", "property": "effective masses", "method": {"name": "r²SCAN+rVV10 without spin–orbit coupling or phonons, as the bare bands' conductivity masses, averaged over each edge's carriers at 300 K", "program": "The DFT code and BoltzTraP2 26.3.1", "known_error": "We have no test on magnets or on f bands, whose masses depend strongly on the functional."}, "notes": ["A carrier's mass is the harmonic mean over directions.", "The distance to the next band is the least at one k-point, among the states within 0.1 eV of the edge.", "A density-of-states mass is that of one band with both spins which would hold as many carriers.", "The moments are held in their order, which a real crystal may have lost at 300 K. Another order, even of nearly the same energy, can halve or double a heavy mass.", "In reality an actinide's 5f bands are much changed by spin–orbit coupling and by correlation, which are left out, so the figures for any edge that is made of them are only a rough guide.", "Coordinates of k are in the reciprocal axes of the conventional cell.", "The remaining notes are on the crystal's structure and ground state.", "A partly filled 5f shell has several states in r²SCAN, and a calculation can end in one that is up to 0.1 eV per atom above the lowest, with another gap and another ranking of the magnetic orders.", "The ground state's moments on neptunium are the spins alone, without the orbital moments that spin–orbit coupling brings. The real moments on neptunium, and their order, may be quite different, or they may vanish.", "Spin–orbit coupling, which is left out, splits the 5f bands of neptunium, and may change the band gap markedly.", "With moments on an open 5f shell, the gap in r²SCAN+rVV10 was typically one to two thirds of HSE06's in our tests, both without spin–orbit coupling, which may narrow them.", "r²SCAN+rVV10 can choose the wrong magnetic order, or give one to a crystal that really has none."], "caution": "The crystal's structure or ground state is in some doubt; see the notes after the results.", "values": {"electron_mass_mₑ": 0.53, "electron_masses_by_direction_mₑ": {"along b": 0.37, "at 3° from the normal to the bc plane": 0.59, "at 3° from c": 0.8}, "electron_density_of_states_mass_mₑ": 0.82, "effective_density_of_conduction_states_at_300_K_per_cm3": 1.9e+19, "conduction_bottom_at": "zone-boundary point k = (0, 1, 0)", "distance_to_the_next_conduction_band_of_its_spin_eV": 0.1, "distance_to_the_conduction_bottom_of_the_other_spin_eV": 0.32, "hole_mass_mₑ": 0.9, "hole_masses_by_direction_mₑ": {"at 14° from a": 0.43, "at 14° from the normal to the ab plane": 1.8, "along b": 2.0}, "hole_density_of_states_mass_mₑ": 0.64, "effective_density_of_valence_states_at_300_K_per_cm3": 1.3e+19, "valence_top_at": "Γ", "distance_to_the_next_valence_band_of_its_spin_eV": 0.11, "distance_to_the_valence_top_of_the_other_spin_eV": 0.92}, "structure": {"cell": {"a": 8.074, "b": 14.015, "c": 8.537, "beta": 108.54}, "sites": [["K", "2a", 0, 0, 0], ["K", "4g", 0, 0.3368, 0], ["Ac", "2d", 0, 0.5, 0.5], ["Np", "4h", 0, 0.1673, 0.5], ["Te", "4i", 0.2271, 0, 0.7193], ["Te", "8j", 0.2465, 0.3275, 0.7207]], "relaxed_in": "r²SCAN+rVV10", "starting_structure": "a calculated one from the Alexandria database"}, "ground_state": {"method": "r²SCAN+rVV10", "program": "dft", "energy_above_hull_meV_per_atom": 6, "magnetic_order": "ferromagnetic", "kind_of_order_is_decided_in_this_method": false}, "notes_on_the_results": {"notes": ["The remaining notes are on the crystal's structure and ground state.", "The magnetic order is undecided, since the states that were compared may fill their orbitals differently."]}, "run_times": {"this_property": ["r²SCAN+rVV10 single point with band energies, 3 runs (12 atoms, 128 k-points, bands at 39 k-points, spin-polarised): 62 s to 16 min each on 16 vCPUs, summing to 20 min.", "r²SCAN+rVV10 single point with band energies, 5 runs (12 atoms, 128 k-points, spin-polarised): from 7.5 min (bands at 320 k-points) to 11 min (bands at 254 k-points) on 32 vCPUs (Intel Xeon), summing to 48 min.", "BoltzTraP2, band interpolation and Boltzmann transport (12 atoms, 11 bands, 783 irreducible k-points): 34 s on 4 vCPUs (AMD EPYC).", "Together these used 31 vCPU-hours."]}}